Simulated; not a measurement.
{"formula": "MgPd2Sn2", "space_group": "Pmmn", "property": "Bader charges", "method": {"name": "r²SCAN, with Bader's analysis of the density", "program": "our DFT code", "known_error": "In our tests on over 100 crystals, our DFT code's and VASP's mean charges of an element differed by 0.01 e in the median, and by about 0.3 e at most, in perchlorates, where our DFT code's match a calculation with all the electrons."}, "notes": ["Sites are numbered by element in the order of the structure's list, and are given only where an element's atoms differ by 0.05 e or more.", "A Bader charge is not an oxidation state: in a salt it's usually smaller, and in an alloy it also counts how the atoms share the space.", "Our own script averages the atoms' charges, and gives any maximum of the density on a bond between two like atoms of a non-metal or metalloid to those atoms.", "Electrons between the atoms, as in an electride, count as an atom's unless the density has a maximum there.", "The values leave out spin–orbit coupling."], "structure": {"origin_choice": 2, "cell": {"a": 4.51, "b": 4.586, "c": 9.514}, "sites": [["Mg", "2a", 0.25, 0.25, 0.1714], ["Pd", "2b", 0.25, 0.75, 0.0027], ["Pd", "2b", 0.25, 0.75, 0.3326], ["Sn", "2a", 0.25, 0.25, 0.4959], ["Sn", "2a", 0.25, 0.25, 0.8319]], "relaxed_in": "r²SCAN", "starting_structure": "a calculated one from the Alexandria database"}, "values": {"mean_charges_e": {"Mg": 1.6, "Pd": -1.07, "Sn": 0.26}, "charges_of_unlike_sites_e": {"Sn1": 0.31, "Sn2": 0.22}, "mean_basin_volumes_Å3": {"Mg": 6.1, "Pd": 22.8, "Sn": 23.4}}, "ground_state": {"method": "r²SCAN", "program": "our DFT code", "energy_above_hull_meV_per_atom": 0, "magnetic_order": "none"}, "run_times": {"this_property": ["Our DFT code, r²SCAN single point with Bader charges (10 atoms, 448 k-points): 36 s on 4 vCPUs (AMD EPYC)."]}}